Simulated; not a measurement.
{"formula": "SrZrO3", "space_group": "I4/mcm", "property": "point defect", "of": {"defect": "Li on Sr's site"}, "method": {"name": "DD-RSH-CAM supercell at one k-point, with the atoms held where r²SCAN left them after a search in PBEsol, and corrected for its size", "program": "VASP 6.6.1, with our DFT code for the band gap and the permittivities, and pydefect 0.10.1 for the correction", "known_error": "Four deep acceptors' levels were 0.4 to 1.2 eV deeper than measured."}, "notes": ["Charges from +3 to −1 were calculated, in a supercell of 60 atoms whose images lie 10.0 Å apart. There, at one mean-value k-point, away from Γ, VASP relaxed 13 defect structures with PBEsol, and then, with r²SCAN, the best at each charge that the defect held. A relaxation stops, often at its first step in the second functional, once it is predicted to gain under 4 meV more in the first or 8 meV in the second, and that gain is counted. One that runs out of steps may have up to 50 meV left. The size correction (after Kumagai and Oba) uses a static permittivity of 30 to 52 by axis.", "VASP then ran DD-RSH-CAM on four of the defect's structures and on the perfect cell, with the atoms held. Those are the states that were stable in r²SCAN or might become so, and the hybrid hasn't tested any other charge. The valence-band top is the perfect cell's highest level, moved by r²SCAN's step from its k-point to the true top, and the gap of 6.5 eV is DD-RSH-CAM's by our DFT code. DD-RSH-CAM's share of exact exchange falls from 100% at short range to 24% at long range, which is the inverse of the crystal's electronic permittivity, and is half way between at 0.3 Å. Where a band edge is made of d levels whose shell isn't full, DD-RSH-CAM's gap can be far too wide: by 1 to 3 eV in the monoxides from MnO to NiO (Liu et al., 2020, J. Phys.: Condens. Matter 32, 015502). In our tests it is 0.7 eV too wide in TiO₂, whose shell is empty, and in LiCoO₂, whose cobalt has no moment, it is 6.5 eV where HSE06 gives 4.2.", "The remaining notes are on the crystal's structure and ground state.", "A real form can lie above another if it is made at high pressure or temperature. DFT can also misrank two forms, as r²SCAN puts rutile above anatase, and hcp Co above bcc.", "The gap in r²SCAN is typically 20 to 30% too narrow, by our tests."], "caution": "Some of these results are doubtful; see the notes after them.", "structure": {"cell": {"a": 5.771, "c": 8.358}, "sites": [["Sr", "4b", 0, 0.5, 0.25], ["Zr", "4c", 0, 0, 0], ["O", "4a", 0, 0, 0.25], ["O", "8h", 0.192, 0.692, 0]], "relaxed_in": "r²SCAN", "starting_structure": "a calculated one from the Materials Project"}, "values": {"host_band_gap_eV": 6.48, "stable_charges": [1, 0, -1], "further_charges_may_be_stable": true, "transition_levels": [{"charges": "+1/0", "above_valence_band_eV": 1.61, "below_conduction_band_eV": 4.87}, {"charges": "0/-1", "above_valence_band_eV": 1.91, "below_conduction_band_eV": 4.57}]}, "ground_state": {"method": "r²SCAN", "program": "our DFT code", "energy_above_hull_meV_per_atom": 10, "magnetic_order": "none"}, "notes_on_the_results": {"notes": ["The perfect crystal gains by a distortion that a defect or a carrier set off in another calculation, so it is probably unstable at 0 K, and these numbers are for the undistorted form.", "A charge of +2 isn't counted, since in r²SCAN the last carrier at +2 lies on the host, and is repelled by the defect.", "As the Fermi level rises through the gap, the defect's charge seems to go from +2 to +1, then 0, then −1. (+2/+1) isn't settled, and came out 1.49 eV above the valence-band top and 4.99 eV below the conduction-band bottom. (+1/0) lies 1.61 eV above the valence-band top and 4.87 eV below the conduction-band bottom. (0/−1) lies 1.91 eV above the valence-band top and 4.57 eV below the conduction-band bottom.", "Counting from the valence-band top, the study from r²SCAN's energies, in HSE06's gap of 5.2 eV, has (+2/+1) at 0.69 eV; (+1/0) unsettled at 0.69 eV; (0/−1) at 1.03 eV. That puts (+2/+1) 4.53 eV and (0/−1) 4.19 eV below HSE06's conduction-band bottom. That study's energy at a charge of 0 isn't plain r²SCAN's, whose self-interaction tends to spread a carrier. The trapped hole's energy is taken from its orbital, as calculated in the same structure without that carrier. Not all of that study's levels are settled.", "At a charge of −1, it has 5 O at 1.92 to 2.95 Å, where Sr had 8 O at 2.61 to 2.89 Å (of which 4 O are now 3.42 to 3.85 Å away), and lies 1.0 Å off the site. At a charge of 0, with one unpaired electron and 79% of the atoms' spin on one O, it has 3 O at 1.92 to 2.17 Å, where Sr had 8 O at 2.61 to 2.89 Å (of which 6 O are now 3.19 to 4.07 Å away), and lies 1.1 Å off the site. At a charge of +1, it has 5 O at 2.00 to 3.03 Å, where Sr had 8 O at 2.61 to 2.89 Å (of which 3 O are now 3.17 to 3.90 Å away), and lies 0.9 Å off the site, and one O atom has moved 1.6 Å off its site. At a charge of +2, with one unpaired electron and 92% of the atoms' spin on two O, it has 5 O at 1.93 to 2.85 Å, where Sr had 8 O at 2.61 to 2.89 Å (of which 3 O are now 3.29 to 3.78 Å away), and lies 1.0 Å off the site, and one O atom has moved 1.6 Å towards the defect's site.", "At a charge of +2, DD-RSH-CAM leaves a force of 2.0 eV/Å, net of any in the perfect cell, on an atom, so that state might gain up to some tenths of an eV by relaxing. With self-interaction taken out, the study in r²SCAN traps a hole 1.03 eV from the valence-band top, at a charge of 0. Methods can differ by half an eV or more on such a carrier, even on one structure.", "Places off the site weren't searched at a charge of −1, and so small an ion may lie lower at one. This Li has no valence electron left to give once the defect's charge is −1, so at +1 the further holes are on the host's atoms, some of which may have formed a new bond. Only the nearest neighbours are listed, so longer bonds may be left out.", "In the study in r²SCAN, the last hole at a charge of +1 is bound hardly more deeply, if at all, than one that traps itself in the perfect crystal, which gains 0.56 eV with its self-interaction avoided. So it may belong or pass to the host, and that charge may not be stable.", "The remaining notes are on the crystal's structure and ground state.", "The crystal lies 10 meV per atom above another structure of this formula, a measured one (COD 1528398) in space group Pnma."]}, "run_times": {"this_property": ["Our DFT code, r²SCAN DFPT permittivity and Born charges with their ground state (10 atoms, 75 k-points, further k-points of its own for the field's response): 19 s on 4 vCPUs (AMD EPYC).", "Our DFT code, RPA@r²SCAN dielectric matrix at one q-point with its ground state (10 atoms, 4 k-points, 1,249 empty bands, 150 eV screening cutoff): 31 s on 16 vCPUs (Intel Xeon).", "Our DFT code, DD-RSH-CAM single point (10 atoms, 75 k-points): 19 s on 16 vCPUs (AMD EPYC).", "Our DFT code, DD-RSH-CAM's screened stand-in single point with band energies (10 atoms, 75 k-points, bands at 3 k-points): 49 s on 16 vCPUs (AMD EPYC).", "Our DFT code, r²SCAN single point (10 atoms, 75 k-points): 4 s on 4 vCPUs (AMD EPYC).", "Our DFT code, HSE06 single point with band energies (10 atoms, 75 k-points, bands at 3 k-points): 31 s on 16 vCPUs (AMD EPYC).", "Our DFT code, r²SCAN single point with band energies (10 atoms, 5×5×5 k-mesh, bands at 4 k-points): 5 s on 4 vCPUs (AMD EPYC).", "Our DFT code, r²SCAN DFPT Γ-point phonons, permittivity and Born charges with their ground state (10 atoms, 75 k-points, further k-points of its own for the field's response): 15 s on 16 vCPUs (AMD EPYC).", "pydefect, finite-size charge corrections, 27 runs: 2 to 3 s each on 4 vCPUs, summing to 57 s.", "Its runs, timed or not, include those on the perfect crystal, and the semilocal search for the defect's structures."]}}